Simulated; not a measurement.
{"material": "amorphous SiO₂/largely crystalline HfO₂ with an oxide layer of 50% Ca and 50% La, at 3.6×10¹⁴ cations/cm²", "family": "thinner and thicker dipole layers between amorphous silica and largely crystalline hafnia", "design": {"dopant": "Ca", "codopant": "La", "share": 50, "cations": 4}, "added_cations_1e14_per_cm2": {"Ca": 1.81, "La": 1.81}, "method": "Learned potentials made this structure. NEP89 quenched the two films, and PET-MAD relaxed them, and then, with every mass set to 25 u, melted the middle of the stack at 5000 K, held it at 3200 K for 4.5 ps, cooled it to 1400 K in 9 ps and then to 100 K, and relaxed it. r²SCAN at 500 eV (PAW, Γ point, dipole correction) then relaxed it for up to 12 steps, towards 0.12 eV/Å. Atoms tagged 0 stayed where the potentials put them, and those tagged 2 moved as one body. The undoped stacks' and crystalline oxides' values were calculated beforehand in the DFT code, with the same PAW files. A threshold shift is the vacuum step of a blank, which is the same stack with a layer of HfO₂, less this stack's. The blank's layer has as many cations as this one. What HSE06 adds to the blank is taken from a blank with eight. No cell was tested for whether bonds still join the silica to the hafnia.", "check_against_measurements": "At this dose the method failed its check. With La, Al and Y, mean shifts from the blank were 0.165 V off, where predicting no shift gives 0.166, though the three came out in the measured order. From the stack with no layer, which wasn't the check's zero, they were 0.05 V off. The measured values were interpolated or scaled from other doses, and the other elements and quantities are unchecked at this one. No measured shift was compared for Ca. Measured with La alone, in other stacks: −55 mV for each 10¹⁴/cm² (Suarez-Segovia et al., IEEE Electron Device Letters), and −0.35 V from a cap of unknown dose (Sato et al., VLSI Symposium 2008).", "limits": "There is no silicon channel, gate metal or fixed charge, and the layer was put at the interface by hand. The potentials have no explicit long-range electrostatics. PET-MAD's energies favour large dipoles more than r²SCAN's do, so it probably exaggerates differences between layers. The slab's free faces can set its gap. The melt's height is fixed by an assumed volume for each oxide, which the added thickness mostly repeats.", "note": "This is one small glass. Its step scatters from glass to glass by 0.6 to 1.2 V, depending on the layer, so only the mean of many is a prediction. A state's shares are as the DFT code divides it among the atoms, and another division would give other shares.", "zero_of_the_shifts": "The blank only adds HfO₂ to HfO₂, which should shift nothing, yet its vacuum step lies 0.21 ± 0.05 V from that of the stack with no layer, for an unknown cause. So the zero of these shifts is unsure by about that much, and those from the blank were mostly more negative than the measured ones.", "threshold_shift_of_all_cells_V": {"mean": -0.35, "standard_error": 0.078, "cells": 127, "mean_from_the_stack_with_no_layer": -0.136}, "r2SCAN": {"vacuum_step_hafnia_less_silica_eV": -1.002, "slab_gap_eV": 4.238, "highest_filled_state_shares": {"Si": 0.05, "O": 0.93, "Hf": 0.01, "Ca": 0.01, "La": 0.0}, "lowest_empty_state_shares": {"Si": 0.0, "O": 0.4, "Hf": 0.6, "Ca": 0.0, "La": 0.0}, "threshold_shift_V": -0.956, "largest_force_left_eV_per_angstrom": 0.113, "dopants": {"Ca": {"effective_coordination_number": 4.55, "oxygen_bond_angstrom": 2.329, "share_of_its_oxygens_on_Si": 0.75, "share_of_its_oxygens_on_Hf": 0.38}, "La": {"effective_coordination_number": 4.75, "oxygen_bond_angstrom": 2.371, "share_of_its_oxygens_on_Si": 0.8, "share_of_its_oxygens_on_Hf": 0.4}}, "Si_O_Si_bridges": 42, "oxygens_on_one_Si": 12, "O_O_bonds": 0}, "structure_from_the_learned_potentials": {"cell_angstrom": [10.5, 10.5, 28.0], "elements": "Si Si Si O Si O Si O O O O Si Si Si Si O O Si O Si Si O O Si O Si O O Si O O Si O Si O Si Si O Si Si Si O O O O O O O O Si O O O O Si O O O O O O O O O O O O O O O O O O Hf Hf O O O O O O O O O Hf O O O O O O O O Hf O O O Hf O Hf O O Hf O Hf Hf Hf O O O Hf O O Hf Hf O O Hf O O Hf Hf O O O Hf Hf O O Hf Hf O Hf O O O O Hf Hf O O Hf O O O O Ca O Ca La O La O", "tags": "101111000111011101011101101001101000010001110000010101001001000001010111211112112111222122212111221211221122222222112222112121111211212112121221111111111", "positions_angstrom": [[3.155, 7.509, 11.262], [4.583, 10.281, 6.331], [6.052, 7.443, 11.486], [0.768, 9.302, 9.326], [8.704, 8.496, 12.12], [8.534, 4.056, 10.227], [7.96, 3.932, 8.717], [3.571, 0.845, 5.573], [2.392, 4.998, 7.835], [0.658, 0.595, 11.292], [6.05, 6.716, 10.01], [6.15, 7.006, 14.591], [2.43, 1.911, 6.09], [1.642, 10.098, 10.457], [4.867, 2.816, 10.791], [2.855, 0.541, 9.92], [4.439, 0.126, 7.934], [2.871, 4.655, 12.292], [9.932, 1.533, 7.59], [8.022, 3.441, 11.625], [9.54, 0.757, 11.422], [4.603, 8.202, 11.594], [4.771, 2.489, 9.112], [1.435, 0.008, 15.103], [6.408, 3.235, 11.26], [3.667, 1.329, 8.736], [3.192, 6.736, 9.84], [2.744, 3.464, 5.662], [8.448, 7.494, 6.888], [7.146, 8.617, 11.563], [2.666, 0.284, 14.135], [3.612, 7.319, 6.618], [2.882, 6.326, 12.322], [7.721, 10.218, 6.15], [0.664, 5.128, 5.97], [2.115, 6.365, 8.667], [6.062, 6.389, 8.357], [8.93, 2.132, 11.999], [2.249, 4.91, 6.21], [8.604, 1.15, 8.443], [9.87, 1.815, 5.986], [3.853, 4.083, 11.053], [9.57, 7.97, 10.825], [8.065, 4.323, 12.939], [9.361, 3.34, 5.648], [0.924, 1.578, 5.521], [7.606, 2.42, 8.258], [9.434, 7.773, 8.166], [8.337, 8.736, 5.848], [10.361, 7.939, 9.441], [4.711, 6.505, 7.497], [4.631, 1.62, 11.842], [7.852, 10.403, 7.762], [9.042, 10.071, 12.376], [9.651, 4.77, 6.392], [9.295, 4.494, 7.965], [0.707, 6.542, 9.418], [6.132, 10.405, 5.804], [3.072, 6.178, 5.562], [7.111, 7.332, 15.917], [4.128, 8.732, 6.032], [7.008, 7.414, 7.582], [8.808, 6.131, 6.058], [6.715, 4.896, 8.346], [2.352, 7.602, 7.628], [8.912, 7.505, 13.308], [8.712, 0.802, 5.406], [2.215, 8.849, 11.37], [2.51, 1.845, 7.717], [8.92, 0.688, 9.928], [6.197, 6.634, 12.928], [1.335, 4.222, 12.351], [8.6, 1.641, 22.52], [3.284, 6.903, 18.524], [8.235, 10.366, 18.45], [4.635, 6.895, 17.084], [4.437, 1.611, 18.791], [8.57, 3.392, 20.566], [9.692, 5.099, 18.906], [9.614, 3.299, 16.975], [0.915, 8.627, 22.594], [4.471, 8.72, 18.92], [7.206, 5.315, 18.357], [1.998, 8.439, 18.175], [4.724, 5.13, 21.05], [8.603, 8.634, 22.53], [8.567, 10.381, 20.574], [0.772, 9.03, 15.104], [5.844, 3.383, 20.754], [3.354, 1.634, 22.532], [8.572, 6.892, 20.564], [1.662, 3.239, 16.856], [0.6, 6.886, 20.764], [3.047, 3.34, 18.394], [6.873, 3.376, 16.756], [7.206, 8.459, 18.419], [3.355, 8.625, 22.52], [7.314, 6.883, 22.146], [1.908, 1.588, 18.73], [9.98, 5.138, 21.051], [5.636, 5.518, 15.103], [5.281, 8.399, 14.744], [7.308, 3.387, 22.146], [3.32, 6.863, 20.572], [8.528, 6.89, 18.469], [3.16, 10.39, 18.398], [9.98, 8.633, 21.063], [3.314, 10.386, 20.575], [3.315, 3.374, 20.566], [3.353, 5.121, 22.526], [9.98, 1.635, 21.058], [0.913, 1.636, 22.588], [0.91, 5.136, 22.584], [7.311, 10.385, 22.154], [5.782, 8.695, 16.92], [2.025, 5.363, 18.143], [0.592, 3.385, 20.768], [2.064, 10.381, 22.164], [6.164, 8.631, 22.578], [0.593, 10.383, 20.78], [8.234, 3.383, 18.416], [5.62, 5.018, 17.118], [6.159, 5.134, 22.575], [0.484, 1.33, 15.148], [8.6, 5.142, 22.517], [0.37, 4.936, 16.98], [5.738, 1.585, 16.989], [5.608, 1.553, 14.909], [7.143, 1.642, 18.597], [2.063, 6.877, 22.157], [0.346, 8.715, 17.046], [1.791, 0.035, 16.78], [4.723, 1.635, 21.056], [9.718, 8.633, 18.939], [6.161, 1.64, 22.579], [9.638, 1.645, 18.945], [6.952, 10.398, 16.817], [4.731, 8.629, 21.053], [0.398, 1.64, 17.292], [5.839, 10.384, 20.77], [9.694, 10.38, 17.079], [2.064, 3.381, 22.155], [5.846, 6.88, 20.755], [4.458, 5.047, 18.919], [4.372, 3.394, 16.879], [4.436, 10.332, 16.844], [10.046, 5.611, 13.2], [3.6, 4.065, 13.622], [1.638, 3.162, 14.405], [5.818, 3.562, 13.867], [9.971, 6.889, 16.992], [4.727, 10.418, 13.452], [0.535, 5.04, 15.088]]}, "structure_after_r2SCAN": {"cell_angstrom": [10.5, 10.5, 28.0], "elements": "Si Si Si O Si O Si O O O O Si Si Si Si O O Si O Si Si O O Si O Si O O Si O O Si O Si O Si Si O Si Si Si O O O O O O O O Si O O O O Si O O O O O O O O O O O O O O O O O O Hf Hf O O O O O O O O O Hf O O O O O O O O Hf O O O Hf O Hf O O Hf O Hf Hf Hf O O O Hf O O Hf Hf O O Hf O O Hf Hf O O O Hf Hf O O Hf Hf O Hf O O O O Hf Hf O O Hf O O O O Ca O Ca La O La O", "tags": "101111000111011101011101101001101000010001110000010101001001000001010111211112112111222122212111221211221122222222112222112121111211212112121221111111111", "positions_angstrom": [[3.177, 7.541, 11.24], [4.583, 10.281, 6.331], [6.052, 7.521, 11.381], [0.741, 9.291, 9.341], [8.662, 8.524, 12.08], [8.532, 4.095, 10.225], [7.96, 3.932, 8.717], [3.571, 0.845, 5.573], [2.392, 4.998, 7.835], [0.67, 0.628, 11.266], [6.028, 6.72, 9.969], [5.944, 6.983, 14.423], [2.43, 1.911, 6.09], [1.626, 10.101, 10.445], [4.879, 2.84, 10.747], [2.849, 0.51, 9.895], [4.439, 0.126, 7.934], [2.884, 4.722, 12.195], [9.932, 1.533, 7.59], [8.011, 3.424, 11.595], [9.556, 0.788, 11.405], [4.612, 8.304, 11.449], [4.771, 2.489, 9.112], [0.905, 0.017, 14.629], [6.461, 3.058, 11.171], [3.667, 1.329, 8.736], [3.176, 6.735, 9.843], [2.744, 3.464, 5.662], [8.448, 7.494, 6.888], [7.17, 8.668, 11.39], [2.194, 0.425, 13.787], [3.612, 7.319, 6.618], [3.001, 6.392, 12.349], [7.721, 10.218, 6.15], [0.664, 5.128, 5.97], [2.115, 6.365, 8.667], [6.062, 6.389, 8.357], [9.0, 2.181, 11.98], [2.249, 4.91, 6.21], [8.604, 1.15, 8.443], [9.87, 1.815, 5.986], [4.036, 4.211, 11.062], [9.609, 7.883, 10.872], [7.96, 4.356, 12.862], [9.361, 3.34, 5.648], [0.924, 1.578, 5.521], [7.606, 2.42, 8.258], [9.434, 7.773, 8.166], [8.337, 8.736, 5.848], [10.352, 7.921, 9.447], [4.711, 6.505, 7.497], [4.495, 1.685, 11.78], [7.852, 10.403, 7.762], [9.055, 10.079, 12.323], [9.651, 4.77, 6.392], [9.295, 4.494, 7.965], [0.703, 6.532, 9.408], [6.132, 10.405, 5.804], [3.072, 6.178, 5.562], [6.757, 7.258, 15.874], [4.128, 8.732, 6.032], [7.008, 7.414, 7.582], [8.808, 6.131, 6.058], [6.715, 4.896, 8.346], [2.352, 7.602, 7.628], [8.745, 7.542, 13.286], [8.712, 0.802, 5.406], [2.21, 8.865, 11.382], [2.51, 1.845, 7.717], [8.929, 0.7, 9.924], [6.164, 6.698, 12.786], [1.343, 4.373, 11.968], [7.917, 1.566, 22.026], [2.6, 6.82, 18.036], [7.657, 10.297, 17.985], [4.005, 6.804, 16.634], [3.773, 1.52, 18.353], [7.887, 3.317, 20.072], [9.026, 5.045, 18.385], [8.993, 3.248, 16.444], [0.232, 8.552, 22.1], [3.796, 8.637, 18.437], [6.54, 5.221, 17.962], [1.355, 8.372, 17.629], [4.041, 5.054, 20.556], [7.92, 8.558, 22.036], [7.884, 10.305, 20.08], [0.342, 9.002, 14.576], [5.161, 3.308, 20.26], [2.671, 1.559, 22.038], [7.89, 6.816, 20.07], [1.056, 3.152, 16.378], [-0.083, 6.81, 20.27], [2.388, 3.257, 17.93], [6.265, 3.31, 16.302], [6.544, 8.444, 18.168], [2.672, 8.549, 22.026], [6.631, 6.807, 21.652], [1.241, 1.516, 18.267], [9.297, 5.062, 20.557], [5.359, 5.504, 14.81], [5.027, 8.339, 14.518], [6.625, 3.312, 21.652], [2.638, 6.788, 20.078], [7.85, 6.848, 17.882], [2.487, 10.33, 17.925], [9.297, 8.557, 20.569], [2.631, 10.311, 20.081], [2.632, 3.298, 20.072], [2.67, 5.045, 22.032], [9.297, 1.56, 20.564], [0.23, 1.56, 22.094], [0.227, 5.06, 22.09], [6.628, 10.309, 21.66], [5.144, 8.639, 16.682], [1.368, 5.271, 17.682], [-0.091, 3.31, 20.274], [1.382, 10.306, 21.67], [5.481, 8.555, 22.084], [-0.09, 10.307, 20.286], [7.636, 3.341, 17.932], [4.977, 4.934, 16.747], [5.476, 5.058, 22.081], [-0.091, 1.301, 14.639], [7.917, 5.066, 22.023], [-0.228, 4.868, 16.455], [5.135, 1.508, 16.647], [5.199, 1.451, 14.602], [6.528, 1.595, 18.17], [1.38, 6.802, 21.663], [-0.274, 8.636, 16.474], [1.188, 0.025, 16.301], [4.04, 1.559, 20.562], [9.079, 8.553, 18.396], [5.478, 1.565, 22.085], [9.006, 1.582, 18.435], [6.332, 10.295, 16.449], [4.048, 8.553, 20.559], [-0.238, 1.586, 16.775], [5.156, 10.309, 20.276], [9.088, 10.302, 16.552], [1.381, 3.306, 21.661], [5.163, 6.804, 20.261], [3.766, 4.982, 18.461], [3.775, 3.287, 16.474], [3.824, 10.26, 16.408], [9.934, 5.728, 12.718], [3.388, 3.988, 13.544], [1.305, 3.083, 13.972], [5.674, 3.465, 13.714], [9.407, 6.806, 16.471], [4.281, 10.372, 13.267], [0.202, 5.012, 14.614]]}, "run_times": ["melt and quench of 2 cells with the learned potential PET-MAD, 64 runs (153 atoms): 2,078 to 5,791 s each on 4 vCPUs (AMD EPYC, Intel Xeon).", "r²SCAN relaxation, 127 runs (153 atoms): 92 to 796 s each on 16 vCPUs (AMD EPYC, Intel Xeon).", "HSE06 single point, 4 runs (153 atoms): 467 to 1,190 s each on 16 vCPUs (AMD EPYC, Intel Xeon)."]}